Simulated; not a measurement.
{"formula": "C13H17NO4", "space_group": "P-1", "property": "Bader charges", "method": {"name": "r²SCAN+rVV10, with Bader's analysis of the density", "program": "our DFT code", "known_error": "In our tests on over 100 crystals, our DFT code's and VASP's mean charges of an element differed by 0.01 e in the median, and by about 0.3 e at most, in perchlorates, where our DFT code's match a calculation with all the electrons."}, "notes": ["Sites are numbered by element in the order of the structure's list, and are given only where an element's atoms differ by 0.05 e or more.", "A Bader charge is not an oxidation state: in a salt it's usually smaller, and in an alloy it also counts how the atoms share the space.", "Our own script averages the atoms' charges, and gives any maximum of the density on a bond between two like atoms of a non-metal or metalloid to those atoms.", "The remaining notes are on the crystal's structure and ground state.", "In a crystal of molecules, the gap in r²SCAN+rVV10 was typically 35 to 45% narrower than by G₀W₀ in our tests."], "values": {"mean_charges_e": {"C": 0.34, "H": 0.1, "O": -1.23, "N": -1.28}, "charges_of_unlike_sites_e": {"C1": 0.44, "C2": 2.16, "C3": -0.03, "C4": 0.43, "C5": -0.02, "C6": -0.04, "C7": -0.03, "C8": -0.04, "C9": -0.01, "C10": -0.02, "C11": -0.03, "C12": 1.68, "C13": -0.04, "H1": 0.03, "H2": 0.1, "H3": 0.06, "H4": 0.04, "H5": 0.01, "H6": 0.03, "H7": 0.03, "H8": 0.06, "H9": 0.0, "H10": 0.66, "H11": 0.02, "H12": 0.5, "H13": 0.04, "H14": 0.05, "H15": 0.07, "H16": 0.02, "H17": 0.05, "O1": -1.15, "O2": -1.24, "O3": -1.28, "O4": -1.25}, "mean_basin_volumes_Å3": {"C": 8.8, "H": 6.1, "O": 16.0, "N": 13.3}}, "structure": {"cell": {"a": 5.184, "b": 10.4, "c": 12.008, "alpha": 105.75, "beta": 94.15, "gamma": 103.36}, "sites": [["C", "2i", 0.0021, 0.4691, 0.2272], ["C", "2i", 0.0057, 0.3076, 0.8031], ["C", "2i", 0.0094, 0.9867, 0.7144], ["C", "2i", 0.0723, 0.097, 0.8325], ["C", "2i", 0.0955, 0.4078, 0.1123], ["C", "2i", 0.1054, 0.2172, 0.5006], ["C", "2i", 0.1409, 0.8811, 0.5303], ["C", "2i", 0.1982, 0.9832, 0.6375], ["C", "2i", 0.2172, 0.6368, 0.7443], ["C", "2i", 0.2282, 0.5299, 0.3297], ["C", "2i", 0.235, 0.1128, 0.3159], ["C", "2i", 0.2607, 0.0603, 0.9142], ["C", "2i", 0.2929, 0.2141, 0.4236], ["H", "2i", 0.0736, 0.6319, 0.9583], ["H", "2i", 0.1146, 0.9059, 0.13], ["H", "2i", 0.1537, 0.2951, 0.5852], ["H", "2i", 0.1389, 0.7217, 0.7325], ["H", "2i", 0.1557, 0.5843, 0.4073], ["H", "2i", 0.1769, 0.3218, 0.1187], ["H", "2i", 0.2516, 0.484, 0.0912], ["H", "2i", 0.2866, 0.8792, 0.4698], ["H", "2i", 0.286, 0.5885, 0.6634], ["H", "2i", 0.3179, 0.9062, 0.9624], ["H", "2i", 0.292, 0.4442, 0.3487], ["H", "2i", 0.3777, 0.2703, 0.8266], ["H", "2i", 0.3818, 0.1102, 0.2558], ["H", "2i", 0.3989, 0.5997, 0.3112], ["H", "2i", 0.3888, 0.0613, 0.6613], ["H", "2i", 0.3869, 0.6778, 0.8145], ["H", "2i", 0.4861, 0.2893, 0.448], ["O", "2i", 0.1394, 0.4267, 0.7876], ["O", "2i", 0.1768, 0.9321, 0.9161], ["O", "2i", 0.238, 0.7334, 0.2036], ["O", "2i", 0.4702, 0.1414, 0.9699], ["N", "2i", 0.1783, 0.2355, 0.8275]], "relaxed_in": "r²SCAN+rVV10", "starting_structure": "a measured one from the Crystallography Open Database"}, "ground_state": {"method": "r²SCAN+rVV10", "program": "our DFT code", "energy_above_hull_meV_per_atom": 137, "magnetic_order": "none"}, "notes_on_the_results": {"notes": ["The remaining notes are on the crystal's structure and ground state.", "Its volume ends 8% smaller than in the measured structure from which it began. The calculation leaves out thermal and zero-point expansion."]}, "run_times": {"this_property": ["Our DFT code, r²SCAN+rVV10 single point with Bader charges (70 atoms, 84 k-points): 71 s on 16 vCPUs (Intel Xeon)."]}}